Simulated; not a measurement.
{"formula": "Na4YPu3S8", "space_group": "R-3m", "property": "band gap", "method": {"name": "HSE06, without phonons or spin–orbit coupling", "program": "dft", "known_error": "We have no test on such magnets, and in our tests on four magnetic dioxides of actinides HSE06 missed the measured gap by 0.3 eV on average."}, "notes": ["Whether the gap is direct is left open, since the calculated cell is nearly 4 copies of a smaller one, whose bands it folds together.", "HSE06 with spin–orbit coupling isn't set up here for magnets.", "Spin–orbit coupling, which is left out, splits a partly filled f shell, and may change this gap markedly.", "The remaining notes are on the crystal's structure and ground state.", "A partly filled 5f shell has several states in r²SCAN, and a calculation can end in one that is up to 0.1 eV per atom above the lowest, with another gap and another ranking of the magnetic orders.", "r²SCAN puts the filled 5f levels of plutonium too high and the empty ones too low, so the real gap may be much wider than r²SCAN's.", "r²SCAN can choose the wrong magnetic order, or give one to a crystal that really has none."], "caution": "The crystal's structure or ground state is in some doubt; see the notes after the results.", "values": {"band_gap_eV": 2.33, "gap_type": null, "least_direct_gap_eV": null, "band_gap_with_spin_orbit_eV": null}, "structure": {"cell": {"a": 8.119, "c": 19.796}, "sites": [["Na", "3a", 0, 0, 0], ["Na", "9e", 0.5, 0, 0], ["Y", "3b", 0, 0, 0.5], ["Pu", "9d", 0.5, 0, 0.5], ["S", "6c", 0, 0, 0.2441], ["S", "18h", 0.1644, 0.8356, 0.5765]], "relaxed_in": "r²SCAN", "starting_structure": "a calculated one from the Alexandria database"}, "ground_state": {"method": "r²SCAN", "program": "dft", "energy_above_hull_meV_per_atom": 0, "band_gap_eV": 0.77, "band_gap_with_spin_orbit_eV": 0.62, "magnetic_order": "ferromagnetic", "kind_of_order_is_decided_in_this_method": false}, "notes_on_the_results": {"notes": ["The remaining notes are on the crystal's structure and ground state.", "The ground state's moments on plutonium are the spins alone, without the orbital moments that spin–orbit coupling brings. The real moments on plutonium, and their order, may be quite different, or they may vanish.", "The magnetic order is undecided, since the lowest states are too close to rank with confidence."]}, "run_times": {"this_property": ["HSE06 single point with band energies, 2 runs (16 atoms, 3×3×3 k-mesh, bands at 8 k-points, spin-polarised): 7.0 min each on 16 vCPUs (Intel Xeon).", "PBEsol+U single point, 2 runs (16 atoms, 9 k-points, spin-polarised): 7 to 16 s each on 4 vCPUs (AMD EPYC).", "PBEsol+U search for the lowest filling of the orbitals (16 atoms, 9 k-points, spin-polarised, light settings): 74 s on 4 vCPUs (Intel Xeon).", "Together these used 3.8 vCPU-hours."]}}